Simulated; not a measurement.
{"material": "amorphous Nb₂Sr₂O₇ on Si", "family": "amorphous insulators on silicon, germanium and other cubic channels", "design": {"channel": "Si", "host": "Sr", "guest": "Nb", "share": 0.5, "nitrogen": 0}, "what": "one periodic stack of amorphous Nb₂Sr₂O₇ and Si(001), with two interfaces", "formula": "Nb20Sr20O86Si88", "method": "A stack is periodic, with two abrupt interfaces on Si(001), and has no native oxide, interlayer, hydrogen or fixed charge. The insulator has just enough extra anions to take the electrons of the faces' cut bonds. The insulator was melted and quenched between the faces by the learned potential PET-MAD, with every mass set to 25 u, under restraints that keep the channel whole, its back bonds free of anions, the anions apart and the film unpolarised. Then r²SCAN relaxed it for up to about eight steps at one k-point, with the channel's inner planes held, and lined up the two sides by the potentials at their atoms. The insulator's edges are medians over 6 cells of the glass alone, which PET-MAD quenched and r²SCAN relaxed. They are from PBE0 with 1/ε∞ of exact exchange, in one snapshot of PET-MAD's zero-point and 300 K vibrations. The channel's edges are HSE06's at r²SCAN's lattice, with the valence edge raised as spin–orbit coupling raises r²SCAN's. The code is our DFT code, but for the channel's lattice and spin–orbit shift and the glass's ε∞, which are VASP's.", "check_against_measurements": {"summary": "This method failed its check, against internal photoemission from one group on 12 channels and photoemission from seven groups on silicon. Between channels, a change in the insulator's conduction edge over the channel's valence edge was 0.68 eV off (root mean square), where 0.5 was allowed and predicting no change gives 0.70. A change of insulator was 0.69 eV off for electrons, against 0.64, and 0.87 for holes, against 0.92. Without silica, both were about twice as far off as predicting no change. Against internal photoemission, the conduction edges of insulators other than silica lay 0.5 eV too low on silicon, on average, and 0.5 eV too high on germanium. Barriers for holes were 0.7 eV too high on average, and Al₂O₃'s and HfO₂'s on silicon 0.9 to 2.3 eV too high. Nine of the alloy channels weren't compared, SiGe among them. The channel's gap, which the barrier for electrons subtracts, is unchecked, as are the density, the permittivity and the bonds.", "properties": {}}, "caveats": ["The potential feels no long-range field, and it sets where the ions near the interface end up, and so the interface's dipole. Melting eight pairs again in r²SCAN moved their mean barriers by up to 0.7 eV, and the standard errors leave that out.", "A stack has a gap if r²SCAN gives it over 0.3 eV at its one k-point. The others are averaged in, and the mean is unsound if they are the majority.", "By our own rule, a cell is partly crystallised if its cations' strongest Bragg peak is over half a perfect crystal's. Glassy ones have 0.15 to 0.4 of it, and some lie between.", "The hybrid's gaps of these glasses can miss those of real films by about 2 eV either way. Silica's is 9.9 eV against a measured 8.9 (Afanas'ev and Stesmans, 2000)."], "this_stack": {"electron_barrier_ev": 0.84, "hole_barrier_ev": 3.95, "r2scan_gap_at_one_k_point_ev": 0.427}, "mean_of_all_stacks": {"electron_barrier_ev": 0.936, "hole_barrier_ev": 3.854, "percent_with_a_gap": 90.0}, "partly_crystallised": false, "strongest_bragg_peak_of_the_cations": 0.226, "mean_atom_of_the_channel_faces": {"bonds_to_insulator_anions": 2.0, "bonds_to_insulator_cations": 0.0, "bonds_along_the_face": 0.0, "share_with_under_four_bonds": 0.0}, "largest_force_left_ev_angstrom": 0.143, "quench_ps": 14.4, "structure_from_learned_potential": {"lattice_angstrom": [[10.88, 0.0, 0.0], [0.0, 10.88, 0.0], [0.0, 0.0, 32.919]], "sites_fractional": [["Si", 0.0251, 0.0253, 0.4134], ["Si", 0.2276, 0.2366, 0.4179], ["Si", 0.9652, 0.4931, 0.4196], ["Si", 0.2793, 0.7653, 0.4148], ["Si", 0.4739, 0.9849, 0.4172], ["Si", 0.7695, 0.2728, 0.4136], ["Si", 0.5238, 0.518, 0.4189], ["Si", 0.7319, 0.7294, 0.4136], ["Si", 0.1223, 0.3873, 0.3785], ["Si", 0.372, 0.1289, 0.3748], ["Si", 0.1311, 0.875, 0.3737], ["Si", 0.3845, 0.6241, 0.3739], ["Si", 0.6241, 0.3774, 0.3734], ["Si", 0.8785, 0.129, 0.3722], ["Si", 0.6214, 0.8784, 0.3746], ["Si", 0.8728, 0.6264, 0.3713], ["Si", 0.0048, 0.2572, 0.3322], ["Si", 0.2514, 0.0021, 0.3313], ["Si", 0.0022, 0.7525, 0.3317], ["Si", 0.2514, 0.5014, 0.3335], ["Si", 0.4993, 0.2506, 0.3323], ["Si", 0.7508, 0.0007, 0.3321], ["Si", 0.5023, 0.7512, 0.3311], ["Si", 0.7485, 0.4998, 0.3304], ["Si", 0.125, 0.125, 0.2892], ["Si", 0.375, 0.375, 0.2892], ["Si", 0.125, 0.625, 0.2892], ["Si", 0.375, 0.875, 0.2892], ["Si", 0.625, 0.125, 0.2892], ["Si", 0.875, 0.375, 0.2892], ["Si", 0.625, 0.625, 0.2892], ["Si", 0.875, 0.875, 0.2892], ["Si", 0.0, 0.0, 0.2479], ["Si", 0.25, 0.25, 0.2479], ["Si", 0.0, 0.5, 0.2479], ["Si", 0.25, 0.75, 0.2479], ["Si", 0.5, 0.0, 0.2479], ["Si", 0.75, 0.25, 0.2479], ["Si", 0.5, 0.5, 0.2479], ["Si", 0.75, 0.75, 0.2479], ["Si", 0.125, 0.375, 0.2066], ["Si", 0.375, 0.125, 0.2066], ["Si", 0.125, 0.875, 0.2066], ["Si", 0.375, 0.625, 0.2066], ["Si", 0.625, 0.375, 0.2066], ["Si", 0.875, 0.125, 0.2066], ["Si", 0.625, 0.875, 0.2066], ["Si", 0.875, 0.625, 0.2066], ["Si", 0.0, 0.25, 0.1653], ["Si", 0.25, 0.0, 0.1653], ["Si", 0.0, 0.75, 0.1653], ["Si", 0.25, 0.5, 0.1653], ["Si", 0.5, 0.25, 0.1653], ["Si", 0.75, 0.0, 0.1653], ["Si", 0.5, 0.75, 0.1653], ["Si", 0.75, 0.5, 0.1653], ["Si", 0.125, 0.125, 0.1239], ["Si", 0.375, 0.375, 0.1239], ["Si", 0.125, 0.625, 0.1239], ["Si", 0.375, 0.875, 0.1239], ["Si", 0.625, 0.125, 0.1239], ["Si", 0.875, 0.375, 0.1239], ["Si", 0.625, 0.625, 0.1239], ["Si", 0.875, 0.875, 0.1239], ["Si", 0.9951, 0.0019, 0.0821], ["Si", 0.2498, 0.2535, 0.0809], ["Si", 0.9961, 0.5021, 0.082], ["Si", 0.2488, 0.7543, 0.0823], ["Si", 0.4938, 0.0042, 0.0815], ["Si", 0.7493, 0.2542, 0.0823], ["Si", 0.4968, 0.4996, 0.0825], ["Si", 0.7475, 0.7577, 0.0825], ["Si", 0.1196, 0.3778, 0.0397], ["Si", 0.3754, 0.1318, 0.0373], ["Si", 0.1235, 0.8814, 0.0408], ["Si", 0.3734, 0.6274, 0.0416], ["Si", 0.6238, 0.3781, 0.0406], ["Si", 0.8708, 0.1287, 0.0404], ["Si", 0.6204, 0.8812, 0.0407], ["Si", 0.8739, 0.6348, 0.0416], ["Si", 0.0091, 0.237, 0.9979], ["Si", 0.2192, 0.0306, 0.9989], ["Si", 0.0221, 0.7351, 0.9998], ["Si", 0.23, 0.5223, 0.0005], ["Si", 0.5256, 0.237, 0.9957], ["Si", 0.7276, 0.0234, 0.9989], ["Si", 0.511, 0.7388, 0.0002], ["Si", 0.723, 0.5348, 0.0031], ["Sr", 0.074, 0.0569, 0.6497], ["O", 0.861, 0.0326, 0.6126], ["Sr", 0.6751, 0.0982, 0.8852], ["O", 0.2107, 0.0511, 0.7263], ["O", 0.7894, 0.7757, 0.4565], ["O", 0.2605, 0.8128, 0.6974], ["Sr", 0.2679, 0.3496, 0.6236], ["Sr", 0.6698, 0.5802, 0.7459], ["O", 0.8053, 0.7563, 0.7956], ["O", 0.9542, 0.0212, 0.8956], ["O", 0.9453, 0.7442, 0.8763], ["O", 0.4551, 0.9714, 0.7063], ["O", 0.8865, 0.471, 0.6997], ["O", 0.8856, 0.1787, 0.793], ["O", 0.5671, 0.7509, 0.8303], ["Nb", 0.0307, 0.1458, 0.7709], ["O", 0.4861, 0.9892, 0.8953], ["O", 0.9675, 0.5574, 0.4635], ["Sr", 0.7534, 0.597, 0.5008], ["O", 0.428, 0.1806, 0.7527], ["O", 0.0219, 0.4451, 0.897], ["Sr", 0.1403, 0.6381, 0.9058], ["O", 0.5561, 0.796, 0.7477], ["O", 0.748, 0.0662, 0.5359], ["O", 0.3137, 0.7768, 0.8831], ["O", 0.3146, 0.5256, 0.8786], ["O", 0.7216, 0.7754, 0.5538], ["Nb", 0.6348, 0.4591, 0.5834], ["Sr", 0.5773, 0.7202, 0.9034], ["Sr", 0.8559, 0.6063, 0.6398], ["O", 0.8013, 0.491, 0.5715], ["Nb", 0.6355, 0.86, 0.7946], ["O", 0.6199, 0.6356, 0.9867], ["O", 0.1408, 0.2048, 0.8071], ["Sr", 0.8625, 0.2584, 0.5689], ["Sr", 0.7059, 0.9922, 0.6723], ["O", 0.4803, 0.469, 0.4626], ["O", 0.2714, 0.2759, 0.4647], ["Sr", 0.521, 0.2518, 0.4873], ["O", 0.6353, 0.6199, 0.4304], ["O", 0.9878, 0.277, 0.6371], ["O", 0.6366, 0.9209, 0.6043], ["Nb", 0.8933, 0.3085, 0.6827], ["Sr", 0.6675, 0.1789, 0.7671], ["O", 0.7363, 0.3613, 0.6378], ["O", 0.7897, 0.4845, 0.9626], ["O", 0.7371, 0.8744, 0.8861], ["O", 0.4427, 0.617, 0.7147], ["O", 0.0734, 0.2405, 0.542], ["O", 0.2766, 0.4758, 0.7664], ["O", 0.8024, 0.7375, 0.7056], ["Nb", 0.3309, 0.9341, 0.9037], ["O", 0.0017, 0.7537, 0.6206], ["O", 0.6272, 0.3207, 0.5523], ["O", 0.0475, 0.7518, 0.7437], ["O", 0.5368, 0.1515, 0.6663], ["Sr", 0.058, 0.5165, 0.7477], ["O", 0.7925, 0.9607, 0.9599], ["Nb", 0.6448, 0.4316, 0.8424], ["O", 0.3805, 0.3168, 0.6897], ["Sr", 0.3901, 0.0064, 0.5946], ["Sr", 0.3778, 0.1541, 0.8249], ["O", 0.9507, 0.2881, 0.9557], ["O", 0.0336, 0.9667, 0.7745], ["O", 0.4767, 0.3064, 0.9561], ["O", 0.339, 0.1749, 0.5472], ["O", 0.8712, 0.3773, 0.4252], ["Nb", 0.8701, 0.411, 0.9166], ["O", 0.1257, 0.628, 0.9866], ["O", 0.0156, 0.2556, 0.7224], ["O", 0.9681, 0.9709, 0.454], ["O", 0.5618, 0.5832, 0.5506], ["O", 0.5501, 0.4653, 0.8921], ["O", 0.5854, 0.0108, 0.8126], ["O", 0.9407, 0.9551, 0.6981], ["O", 0.3221, 0.2752, 0.8871], ["O", 0.2593, 0.9684, 0.9566], ["O", 0.6402, 0.6201, 0.6237], ["O", 0.604, 0.2683, 0.8333], ["O", 0.1168, 0.1359, 0.9856], ["Nb", 0.7903, 0.9452, 0.5702], ["O", 0.5264, 0.0415, 0.4585], ["Nb", 0.2254, 0.2765, 0.523], ["O", 0.762, 0.2047, 0.697], ["O", 0.9803, 0.7858, 0.9555], ["Nb", 0.1739, 0.8799, 0.7455], ["Nb", 0.3866, 0.4089, 0.9114], ["O", 0.4915, 0.7939, 0.6494], ["Sr", 0.3639, 0.6442, 0.8183], ["O", 0.2317, 0.7034, 0.4559], ["Nb", 0.8743, 0.6361, 0.835], ["Nb", 0.8878, 0.8476, 0.7367], ["Sr", 0.7505, 0.0024, 0.4636], ["Nb", 0.0774, 0.8212, 0.5767], ["O", 0.7542, 0.9541, 0.7534], ["O", 0.2417, 0.0323, 0.8697], ["O", 0.7919, 0.2971, 0.886], ["O", 0.2854, 0.8342, 0.7812], ["Sr", 0.0953, 0.1994, 0.884], ["O", 0.456, 0.7905, 0.9591], ["O", 0.5378, 0.5016, 0.8072], ["O", 0.7799, 0.4965, 0.8062], ["O", 0.1494, 0.7135, 0.5419], ["O", 0.2825, 0.4729, 0.9572], ["O", 0.7179, 0.2226, 0.456], ["Sr", 0.0282, 0.7678, 0.4753], ["Nb", 0.5802, 0.7485, 0.5895], ["Nb", 0.3699, 0.1256, 0.703], ["O", 0.1777, 0.9458, 0.5954], ["O", 0.6286, 0.13, 0.9822], ["Nb", 0.5881, 0.3165, 0.6672], ["O", 0.593, 0.3932, 0.7167], ["O", 0.2846, 0.1351, 0.6503], ["Sr", 0.3446, 0.6192, 0.5149], ["O", 0.0201, 0.5846, 0.8175], ["O", 0.3773, 0.8739, 0.428], ["O", 0.2115, 0.4987, 0.6862], ["O", 0.2673, 0.4226, 0.5474], ["O", 0.9434, 0.8832, 0.5443], ["Nb", 0.3468, 0.4701, 0.7166], ["O", 0.5011, 0.401, 0.6251], ["Nb", 0.4331, 0.7956, 0.7004], ["O", 0.4316, 0.7873, 0.5675], ["O", 0.1261, 0.1297, 0.4271], ["O", 0.7828, 0.548, 0.8799], ["Nb", 0.8849, 0.8823, 0.9129]]}, "structure_after_r2scan": {"lattice_angstrom": [[10.88, 0.0, 0.0], [0.0, 10.88, 0.0], [0.0, 0.0, 32.919]], "sites_fractional": [["Si", 0.0243, 0.0168, 0.4119], ["Si", 0.2293, 0.2254, 0.417], ["Si", 0.9681, 0.487, 0.4169], ["Si", 0.2804, 0.761, 0.4131], ["Si", 0.4755, 0.9791, 0.4146], ["Si", 0.7707, 0.2682, 0.4125], ["Si", 0.5245, 0.5106, 0.4147], ["Si", 0.7325, 0.7213, 0.4131], ["Si", 0.1258, 0.3809, 0.3788], ["Si", 0.3735, 0.1248, 0.3736], ["Si", 0.1308, 0.8698, 0.3729], ["Si", 0.3846, 0.6209, 0.3725], ["Si", 0.6264, 0.3711, 0.3716], ["Si", 0.8797, 0.1251, 0.3718], ["Si", 0.6239, 0.8729, 0.374], ["Si", 0.8741, 0.6226, 0.3703], ["Si", 0.0049, 0.2552, 0.332], ["Si", 0.2499, 0.9996, 0.3308], ["Si", 0.001, 0.7507, 0.3309], ["Si", 0.2502, 0.499, 0.3328], ["Si", 0.4983, 0.2485, 0.3311], ["Si", 0.7503, 0.9992, 0.3317], ["Si", 0.5021, 0.7495, 0.3304], ["Si", 0.7483, 0.4982, 0.3296], ["Si", 0.125, 0.125, 0.2892], ["Si", 0.375, 0.375, 0.2892], ["Si", 0.125, 0.625, 0.2892], ["Si", 0.375, 0.875, 0.2892], ["Si", 0.625, 0.125, 0.2892], ["Si", 0.875, 0.375, 0.2892], ["Si", 0.625, 0.625, 0.2892], ["Si", 0.875, 0.875, 0.2892], ["Si", 0.0, 0.0, 0.2479], ["Si", 0.25, 0.25, 0.2479], ["Si", 0.0, 0.5, 0.2479], ["Si", 0.25, 0.75, 0.2479], ["Si", 0.5, 0.0, 0.2479], ["Si", 0.75, 0.25, 0.2479], ["Si", 0.5, 0.5, 0.2479], ["Si", 0.75, 0.75, 0.2479], ["Si", 0.125, 0.375, 0.2066], ["Si", 0.375, 0.125, 0.2066], ["Si", 0.125, 0.875, 0.2066], ["Si", 0.375, 0.625, 0.2066], ["Si", 0.625, 0.375, 0.2066], ["Si", 0.875, 0.125, 0.2066], ["Si", 0.625, 0.875, 0.2066], ["Si", 0.875, 0.625, 0.2066], ["Si", 0.0, 0.25, 0.1653], ["Si", 0.25, 0.0, 0.1653], ["Si", 0.0, 0.75, 0.1653], ["Si", 0.25, 0.5, 0.1653], ["Si", 0.5, 0.25, 0.1653], ["Si", 0.75, 0.0, 0.1653], ["Si", 0.5, 0.75, 0.1653], ["Si", 0.75, 0.5, 0.1653], ["Si", 0.125, 0.125, 0.1239], ["Si", 0.375, 0.375, 0.1239], ["Si", 0.125, 0.625, 0.1239], ["Si", 0.375, 0.875, 0.1239], ["Si", 0.625, 0.125, 0.1239], ["Si", 0.875, 0.375, 0.1239], ["Si", 0.625, 0.625, 0.1239], ["Si", 0.875, 0.875, 0.1239], ["Si", 0.9957, 0.0006, 0.0818], ["Si", 0.2517, 0.25, 0.0813], ["Si", 0.9983, 0.4984, 0.0821], ["Si", 0.2505, 0.7514, 0.082], ["Si", 0.4967, 0.0007, 0.0816], ["Si", 0.7513, 0.2516, 0.0817], ["Si", 0.4975, 0.4985, 0.0821], ["Si", 0.7499, 0.7547, 0.0826], ["Si", 0.122, 0.3721, 0.0396], ["Si", 0.3749, 0.1253, 0.0379], ["Si", 0.1224, 0.8763, 0.0408], ["Si", 0.3748, 0.6251, 0.04], ["Si", 0.6211, 0.3722, 0.0403], ["Si", 0.8718, 0.1249, 0.0384], ["Si", 0.6255, 0.8793, 0.0404], ["Si", 0.874, 0.6283, 0.0416], ["Si", 0.0152, 0.2306, 0.997], ["Si", 0.2219, 0.0217, 0.9992], ["Si", 0.0234, 0.7262, 0.0006], ["Si", 0.2316, 0.514, 0.0002], ["Si", 0.5231, 0.2275, 0.9963], ["Si", 0.7299, 0.0176, 0.9964], ["Si", 0.5162, 0.7388, 0.0004], ["Si", 0.7215, 0.5278, 0.0039], ["Sr", 0.0807, 0.9935, 0.6525], ["O", 0.8618, 0.9689, 0.6119], ["Sr", 0.6856, 0.0566, 0.8838], ["O", 0.2246, 0.9689, 0.7216], ["O", 0.7894, 0.7624, 0.4567], ["O", 0.2824, 0.7277, 0.7075], ["Sr", 0.2911, 0.2856, 0.6222], ["Sr", 0.6877, 0.5132, 0.7482], ["O", 0.8048, 0.6925, 0.7982], ["O", 0.9286, 0.9792, 0.8866], ["O", 0.9376, 0.7049, 0.8758], ["O", 0.4725, 0.9023, 0.7033], ["O", 0.9015, 0.4032, 0.7031], ["O", 0.8648, 0.11, 0.8022], ["O", 0.5654, 0.697, 0.8334], ["Nb", 0.01, 0.0822, 0.7796], ["O", 0.4811, 0.9729, 0.89], ["O", 0.9763, 0.5509, 0.461], ["Sr", 0.7649, 0.5622, 0.4963], ["O", 0.4231, 0.1041, 0.7537], ["O", 0.9774, 0.4572, 0.8867], ["Sr", 0.1405, 0.6135, 0.9072], ["O", 0.5589, 0.7262, 0.7501], ["O", 0.7612, 0.0114, 0.5344], ["O", 0.3433, 0.7223, 0.8908], ["O", 0.2754, 0.4677, 0.8755], ["O", 0.7219, 0.7178, 0.5523], ["Nb", 0.6355, 0.4044, 0.5812], ["Sr", 0.5765, 0.6551, 0.9074], ["Sr", 0.8535, 0.5331, 0.6416], ["O", 0.8019, 0.4282, 0.5706], ["Nb", 0.6441, 0.7926, 0.7968], ["O", 0.6206, 0.6303, 0.9859], ["O", 0.1285, 0.1321, 0.814], ["Sr", 0.862, 0.2005, 0.5694], ["Sr", 0.707, 0.9303, 0.6711], ["O", 0.478, 0.4556, 0.4576], ["O", 0.2758, 0.2534, 0.4649], ["Sr", 0.5191, 0.2413, 0.4832], ["O", 0.635, 0.6108, 0.4282], ["O", 0.9903, 0.2068, 0.6415], ["O", 0.6362, 0.8636, 0.6019], ["Nb", 0.8944, 0.2417, 0.6857], ["Sr", 0.6584, 0.1168, 0.7694], ["O", 0.7497, 0.3028, 0.6419], ["O", 0.7843, 0.4739, 0.9624], ["O", 0.7212, 0.8203, 0.8923], ["O", 0.4755, 0.5455, 0.7082], ["O", 0.0594, 0.2152, 0.5368], ["O", 0.3009, 0.4219, 0.7655], ["O", 0.8071, 0.6634, 0.7063], ["Nb", 0.3537, 0.8846, 0.9104], ["O", 0.0208, 0.6451, 0.6183], ["O", 0.6219, 0.2623, 0.5518], ["O", 0.0543, 0.693, 0.7408], ["O", 0.5443, 0.0864, 0.6633], ["Sr", 0.0854, 0.4678, 0.7445], ["O", 0.7904, 0.956, 0.9562], ["Nb", 0.6406, 0.382, 0.8437], ["O", 0.3957, 0.2423, 0.6896], ["Sr", 0.3829, 0.9457, 0.5917], ["Sr", 0.3726, 0.0839, 0.831], ["O", 0.9623, 0.2829, 0.9529], ["O", 0.0275, 0.9072, 0.7708], ["O", 0.4644, 0.2923, 0.9568], ["O", 0.311, 0.1279, 0.5518], ["O", 0.8658, 0.3785, 0.4251], ["Nb", 0.8538, 0.3885, 0.9176], ["O", 0.1274, 0.6207, 0.9863], ["O", 0.0034, 0.1749, 0.7281], ["O", 0.9683, 0.9609, 0.4528], ["O", 0.5634, 0.5247, 0.5477], ["O", 0.5179, 0.4274, 0.8867], ["O", 0.605, 0.9472, 0.8139], ["O", 0.9319, 0.8802, 0.6922], ["O", 0.3087, 0.2233, 0.8909], ["O", 0.2655, 0.9569, 0.9574], ["O", 0.6425, 0.5606, 0.6209], ["O", 0.5978, 0.2185, 0.8338], ["O", 0.1194, 0.1264, 0.9817], ["Nb", 0.7912, 0.8865, 0.5686], ["O", 0.5279, 0.0349, 0.4561], ["Nb", 0.2179, 0.238, 0.5224], ["O", 0.7543, 0.1438, 0.6992], ["O", 0.979, 0.7716, 0.9556], ["Nb", 0.1801, 0.8166, 0.7492], ["Nb", 0.3643, 0.3685, 0.9107], ["O", 0.4897, 0.7285, 0.6461], ["Sr", 0.3705, 0.5855, 0.8223], ["O", 0.2364, 0.6967, 0.4544], ["Nb", 0.8847, 0.573, 0.8389], ["Nb", 0.8898, 0.7837, 0.7346], ["Sr", 0.7505, 0.9923, 0.4605], ["Nb", 0.0808, 0.7437, 0.5786], ["O", 0.7558, 0.8866, 0.7504], ["O", 0.2392, 0.9541, 0.8758], ["O", 0.7677, 0.2713, 0.8906], ["O", 0.2723, 0.781, 0.7915], ["Sr", 0.1062, 0.1155, 0.8975], ["O", 0.468, 0.7936, 0.9578], ["O", 0.5486, 0.4514, 0.8037], ["O", 0.7895, 0.4318, 0.8115], ["O", 0.1581, 0.6633, 0.5384], ["O", 0.2739, 0.4619, 0.9555], ["O", 0.7189, 0.2168, 0.455], ["Sr", 0.0329, 0.7588, 0.4747], ["Nb", 0.5801, 0.6917, 0.5878], ["Nb", 0.3812, 0.0537, 0.7017], ["O", 0.1763, 0.8684, 0.6005], ["O", 0.6278, 0.1238, 0.9812], ["Nb", 0.5978, 0.2496, 0.669], ["O", 0.5893, 0.3295, 0.719], ["O", 0.2913, 0.0686, 0.6501], ["Sr", 0.3454, 0.5773, 0.5088], ["O", 0.0225, 0.5413, 0.8116], ["O", 0.3749, 0.8726, 0.4257], ["O", 0.2456, 0.4308, 0.6851], ["O", 0.2717, 0.3786, 0.547], ["O", 0.9467, 0.8146, 0.5479], ["Nb", 0.3782, 0.4013, 0.7171], ["O", 0.5163, 0.3365, 0.626], ["Nb", 0.4511, 0.7234, 0.7], ["O", 0.4354, 0.7312, 0.5632], ["O", 0.1242, 0.1221, 0.4257], ["O", 0.7488, 0.5111, 0.8811], ["Nb", 0.8747, 0.8428, 0.9117]]}, "definitions": "The barrier for holes is the channel's valence edge less the insulator's, and that for electrons is the insulator's conduction edge less the channel's. By our own rule, the glass's valence edge passes over one filled level for every 20 anions, which in oxides usually puts it 0.2 to 0.7 eV under the highest, and with nitrogen can put it further. Its conduction edge passes over up to as many empty levels that are spread over fewer than ten atoms.", "run_times": ["r²SCAN and HSE06 on the channel's crystal in our DFT code (8 atoms): 26 s on 16 vCPUs (Intel Xeon).", "melt, quench and vibrations of the glass with PET-MAD, 6 runs (99 atoms): 1,498 to 3,215 s each on 4 vCPUs (AMD EPYC).", "r²SCAN relaxation of the glass in our DFT code, 6 runs (99 atoms): 225 to 737 s each on 16 vCPUs (AMD EPYC, Intel Xeon).", "levels of the glass in our DFT code, once with HSE06 and twice with dielectric-dependent PBE0, 6 runs (99 atoms): 317 to 440 s each on 16 vCPUs (AMD EPYC, Intel Xeon).", "melt and quench of the insulator on the channel with PET-MAD, 10 runs (214 atoms): 796 to 1,332 s each on 16 vCPUs (AMD EPYC, Intel Xeon).", "r²SCAN relaxation of the stack in our DFT code, 10 runs (214 atoms): 146 to 898 s each on 16 vCPUs (AMD EPYC, Intel Xeon)."]}